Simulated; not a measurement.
{"material": "amorphous SiO₂/largely crystalline HfO₂ with an oxide layer of 75% Ge and 25% Y", "family": "dipole layers between amorphous silica and largely crystalline hafnia", "design": {"dopant": "Ge", "codopant": "Y", "share": 25}, "added_cations_1e14_per_cm2": {"Ge": 5.44, "Y": 1.81}, "method": "Learned potentials made this structure. NEP89 quenched the two films, and PET-MAD relaxed them, and then, with every mass set to 25 u, melted the middle of the stack at 5000 K, held it at 3200 K for 4.5 ps, cooled it to 1400 K in 9 ps and then to 100 K, and relaxed it. r²SCAN at 500 eV (PAW, Γ point, dipole correction) then relaxed it for up to 12 steps, towards 0.12 eV/Å. Atoms tagged 0 stayed where the potentials put them, and those tagged 2 moved as one body. The undoped stacks' and crystalline oxides' values were calculated beforehand in the DFT code, with the same PAW files. A threshold shift is the vacuum step of a blank, which is the same stack with a layer of HfO₂, less this stack's.", "check_against_measurements": "This method missed its check: for six elements, differences between mean shifts were 0.32 V off, where 0.25 was allowed and predicting no change gives 0.44. That supports a large change's direction, and not its size. The other quantities are unchecked. No measured shift was compared for Ge. Measured with Y alone, in other stacks: −0.14 V for 0.1 nm of its oxide, and −0.22 V for 0.7 nm (Zheng et al., IEEE Transactions on Electron Devices, 2022).", "limits": "There is no silicon channel, gate metal or fixed charge, and the layer was put at the interface by hand. The potentials have no explicit long-range electrostatics. PET-MAD's energies favour large dipoles more than r²SCAN's do, so it probably exaggerates differences between layers. The slab's free faces can set its gap. The melt's height is fixed by an assumed volume for each oxide, which the added thickness mostly repeats.", "note": "This is one small glass. Its step scatters from glass to glass by 0.6 to 1.2 V, depending on the layer, so only the mean of many is a prediction. A state's shares are as the DFT code divides it among the atoms, and another division would give other shares.", "zero_of_the_shifts": "The blank only adds HfO₂ to HfO₂, which should shift nothing, yet its vacuum step lies 0.26 ± 0.05 V from that of the stack with no layer, for an unknown cause. So the zero of these shifts is unsure by about that much, and those from the blank were mostly more negative than the measured ones. This layer's mean shift is negative from the blank and positive from the stack with no layer, so the calculation doesn't show which way it moves a threshold.", "threshold_shift_of_all_cells_V": {"mean": -0.084, "standard_error": 0.071, "cells": 126, "mean_from_the_stack_with_no_layer": 0.177}, "r2SCAN": {"vacuum_step_hafnia_less_silica_eV": -1.689, "slab_gap_eV": 3.941, "highest_filled_state_shares": {"O": 0.95, "Si": 0.0, "Hf": 0.04, "Y": 0.0, "Ge": 0.0}, "lowest_empty_state_shares": {"O": 0.47, "Si": 0.0, "Hf": 0.44, "Y": 0.0, "Ge": 0.08}, "threshold_shift_V": 0.413, "largest_force_left_eV_per_angstrom": 0.102, "dopants": {"Ge": {"effective_coordination_number": 3.97, "oxygen_bond_angstrom": 1.75, "share_of_its_oxygens_on_Si": 0.35, "share_of_its_oxygens_on_Hf": 0.57}, "Y": {"effective_coordination_number": 5.1, "oxygen_bond_angstrom": 2.254, "share_of_its_oxygens_on_Si": 0.4, "share_of_its_oxygens_on_Hf": 0.5}}, "Si_O_Si_bridges": 42, "oxygens_on_one_Si": 12, "O_O_bonds": 0}, "structure_from_the_learned_potentials": {"cell_angstrom": [10.5, 10.5, 29.0], "elements": "O O O O O O Si O Si Si Si O O O O O Si Si Si O O O O O O Si Si Si O O O Si O O O O Si O O O O Si O O O O Si Si O O Si Si O O Si O O O O O Si Si Si Si O O O Si O O O Si O O Hf O O Hf Hf Hf O O O Hf O O O O Hf O O O Hf O O Hf O O O O Hf O Hf O O Hf O O O O O O Hf Hf Hf O Hf Hf O O O Hf Hf O Hf O O O Hf O Hf O O O O O O O O Hf Hf O O Hf Y Ge O Ge Ge O O Ge O O Ge O O O O O O O O Y O O Ge", "tags": "01000110010010111010110110011101111010000110111101110000110000011010101022221112112112212212212122211122122221112211111112221112121121212122221111111111111111111111111", "positions_angstrom": [[2.609, 7.785, 8.195], [6.685, 4.282, 12.488], [5.663, 5.964, 8.412], [4.306, 8.141, 6.247], [8.296, 1.01, 6.083], [8.331, 6.099, 11.973], [9.866, 9.822, 13.684], [8.242, 5.737, 7.407], [5.286, 4.387, 8.346], [9.367, 2.217, 11.087], [10.488, 8.053, 6.361], [6.395, 3.799, 7.336], [3.014, 2.704, 11.474], [2.153, 3.563, 5.627], [5.664, 3.808, 9.883], [1.257, 9.725, 9.411], [4.32, 6.674, 12.163], [8.825, 5.439, 5.92], [1.269, 8.146, 9.052], [3.838, 4.085, 7.684], [4.42, 1.005, 9.976], [3.574, 5.344, 11.675], [0.274, 1.742, 5.916], [5.438, 2.163, 12.022], [7.932, 8.534, 11.64], [6.728, 1.001, 6.414], [0.624, 3.317, 6.161], [7.855, 5.173, 13.188], [7.754, 6.916, 9.651], [9.868, 0.764, 10.58], [6.477, 1.127, 8.041], [5.678, 0.289, 9.239], [1.423, 4.277, 12.787], [6.756, 10.42, 10.436], [3.28, 7.987, 12.1], [6.797, 8.0, 7.431], [0.85, 3.352, 9.255], [1.538, 8.068, 5.843], [9.853, 0.628, 8.111], [2.889, 5.972, 6.171], [6.051, 10.086, 5.99], [2.438, 4.18, 11.521], [1.415, 1.821, 9.266], [4.785, 4.361, 5.267], [3.502, 0.373, 12.513], [1.788, 4.409, 10.043], [4.056, 1.469, 11.511], [0.384, 0.566, 9.347], [9.567, 6.902, 5.623], [9.955, 3.352, 10.079], [7.346, 9.998, 11.971], [7.378, 7.131, 11.183], [9.976, 4.324, 5.591], [4.895, 9.647, 8.311], [7.15, 6.618, 8.224], [6.222, 2.207, 5.43], [1.146, 6.754, 13.452], [1.14, 7.379, 10.496], [7.487, 4.775, 5.158], [0.604, 3.731, 7.715], [3.409, 4.463, 6.15], [5.507, 8.925, 6.993], [6.265, 3.812, 5.716], [6.377, 3.226, 11.274], [4.561, 6.67, 13.771], [0.049, 7.833, 8.012], [9.136, 4.497, 13.868], [2.859, 7.511, 6.611], [7.783, 2.471, 10.992], [9.984, 9.557, 6.012], [6.146, 9.921, 13.008], [9.77, 0.587, 6.504], [8.849, 3.63, 21.828], [1.856, 8.881, 21.835], [7.099, 10.294, 22.314], [3.599, 1.235, 23.842], [10.419, 4.994, 20.229], [1.792, 10.161, 16.154], [1.811, 4.335, 19.704], [5.351, 2.382, 23.416], [10.314, 7.87, 19.608], [5.232, 4.304, 18.368], [3.605, 8.926, 23.794], [0.147, 2.879, 17.177], [4.435, 2.926, 15.927], [1.852, 6.159, 22.026], [7.102, 6.485, 23.838], [4.71, 7.151, 18.883], [7.101, 5.044, 22.312], [1.852, 3.631, 21.831], [9.655, 4.534, 17.886], [5.354, 3.628, 21.83], [3.6, 10.294, 22.317], [7.13, 10.193, 20.217], [8.851, 8.879, 21.832], [7.239, 0.87, 18.427], [0.103, 6.485, 23.84], [5.35, 0.907, 22.028], [7.102, 1.236, 23.838], [3.756, 0.272, 15.824], [10.328, 6.412, 18.108], [2.013, 3.929, 17.703], [8.85, 2.382, 23.413], [3.602, 3.677, 23.788], [1.76, 6.392, 18.993], [1.853, 7.63, 23.418], [1.852, 0.909, 22.027], [0.101, 1.237, 23.84], [3.603, 6.483, 23.838], [0.409, 2.645, 19.513], [0.363, 0.09, 14.812], [3.676, 4.66, 20.287], [0.101, 10.296, 22.316], [3.602, 5.044, 22.312], [8.48, 8.655, 19.558], [2.835, 5.687, 15.58], [4.967, 2.98, 19.798], [3.83, 4.544, 16.808], [6.901, 7.544, 20.047], [1.753, 9.047, 17.775], [5.824, 8.369, 15.378], [5.352, 7.631, 23.414], [1.851, 2.382, 23.416], [0.1, 8.927, 23.791], [6.399, 6.144, 18.592], [3.486, 9.678, 20.094], [7.358, 4.959, 19.963], [8.851, 0.906, 22.026], [1.819, 8.437, 19.616], [5.35, 8.879, 21.829], [5.311, 8.859, 19.649], [8.284, 7.131, 17.943], [5.352, 6.156, 22.023], [8.842, 2.192, 17.994], [7.099, 8.928, 23.788], [7.014, 2.398, 19.833], [7.101, 3.678, 23.79], [8.712, 9.955, 18.034], [0.098, 3.678, 23.787], [0.101, 5.046, 22.313], [8.852, 7.631, 23.417], [8.852, 6.158, 22.026], [0.681, 10.33, 20.043], [8.798, 3.561, 19.663], [4.301, 9.448, 13.842], [1.438, 7.895, 12.15], [7.243, 6.03, 14.411], [1.703, 6.924, 15.117], [1.516, 1.228, 19.396], [2.97, 2.188, 19.755], [5.52, 5.828, 16.522], [4.982, 1.36, 16.5], [5.142, 1.504, 18.284], [0.414, 3.079, 15.26], [5.78, 6.691, 15.029], [0.42, 6.815, 16.299], [6.175, 9.492, 18.015], [8.665, 0.113, 12.81], [2.444, 8.534, 15.083], [10.027, 2.315, 12.56], [5.746, 6.956, 11.442], [0.454, 9.26, 12.553], [6.672, 0.887, 16.29], [7.655, 9.209, 16.158], [9.071, 8.804, 14.642], [1.337, 1.192, 17.569], [0.073, 3.555, 13.616]]}, "structure_after_r2SCAN": {"cell_angstrom": [10.5, 10.5, 29.0], "elements": "O O O O O O Si O Si Si Si O O O O O Si Si Si O O O O O O Si Si Si O O O Si O O O O Si O O O O Si O O O O Si Si O O Si Si O O Si O O O O O Si Si Si Si O O O Si O O O Si O O Hf O O Hf Hf Hf O O O Hf O O O O Hf O O O Hf O O Hf O O O O Hf O Hf O O Hf O O O O O O Hf Hf Hf O Hf Hf O O O Hf Hf O Hf O O O Hf O Hf O O O O O O O O Hf Hf O O Hf Y Ge O Ge Ge O O Ge O O Ge O O O O O O O O Y O O Ge", "tags": "01000110010010111010110110011101111010000110111101110000110000011010101022221112112112212212212122211122122221112211111112221112121121212122221111111111111111111111111", "positions_angstrom": [[2.609, 7.785, 8.195], [6.528, 4.384, 12.442], [5.663, 5.964, 8.412], [4.306, 8.141, 6.247], [8.296, 1.01, 6.083], [8.141, 6.262, 11.968], [9.685, 10.005, 13.482], [8.242, 5.737, 7.407], [5.286, 4.387, 8.346], [9.288, 2.232, 11.036], [10.488, 8.053, 6.361], [6.395, 3.799, 7.336], [2.934, 2.819, 11.452], [2.153, 3.563, 5.627], [5.619, 3.827, 9.868], [1.253, 9.745, 9.41], [4.171, 6.782, 11.995], [8.825, 5.439, 5.92], [1.259, 8.171, 9.021], [3.838, 4.085, 7.684], [4.309, 1.196, 9.786], [3.504, 5.449, 11.438], [0.274, 1.742, 5.916], [5.336, 2.196, 11.954], [7.724, 8.697, 11.632], [6.728, 1.001, 6.414], [0.624, 3.317, 6.161], [7.712, 5.263, 13.131], [7.733, 7.014, 9.64], [9.761, 0.77, 10.53], [6.477, 1.127, 8.041], [5.568, 0.37, 9.186], [1.37, 4.478, 12.691], [6.507, 10.549, 10.497], [3.083, 8.057, 12.021], [6.797, 8.0, 7.431], [0.762, 3.358, 9.247], [1.538, 8.068, 5.843], [9.853, 0.628, 8.111], [2.889, 5.972, 6.171], [6.051, 10.086, 5.99], [2.36, 4.296, 11.422], [1.36, 1.843, 9.336], [4.785, 4.361, 5.267], [3.423, 0.378, 12.23], [1.666, 4.47, 9.975], [3.953, 1.578, 11.347], [0.351, 0.574, 9.363], [9.567, 6.902, 5.623], [9.825, 3.355, 9.983], [7.142, 10.158, 11.98], [7.234, 7.283, 11.13], [9.976, 4.324, 5.591], [4.895, 9.647, 8.311], [7.15, 6.618, 8.224], [6.222, 2.207, 5.43], [0.752, 6.91, 13.29], [1.021, 7.387, 10.427], [7.487, 4.775, 5.158], [0.604, 3.731, 7.715], [3.409, 4.463, 6.15], [5.507, 8.925, 6.993], [6.265, 3.812, 5.716], [6.297, 3.279, 11.267], [4.43, 6.649, 13.58], [0.049, 7.833, 8.012], [9.009, 4.525, 13.686], [2.859, 7.511, 6.611], [7.713, 2.543, 11.037], [9.984, 9.557, 6.012], [6.089, 10.097, 13.194], [9.77, 0.587, 6.504], [8.346, 3.921, 21.447], [1.354, 9.172, 21.454], [6.597, 10.585, 21.932], [3.097, 1.526, 23.461], [9.897, 5.289, 19.842], [1.498, 10.448, 15.896], [1.342, 4.654, 19.362], [4.848, 2.672, 23.035], [9.83, 8.176, 19.233], [4.734, 4.556, 18.077], [3.102, 9.217, 23.412], [-0.227, 3.075, 16.926], [3.934, 3.212, 15.519], [1.35, 6.45, 21.644], [6.6, 6.776, 23.456], [4.182, 7.462, 18.496], [6.598, 5.335, 21.93], [1.349, 3.922, 21.449], [9.216, 4.714, 17.526], [4.852, 3.919, 21.448], [3.098, 10.584, 21.935], [6.65, 10.466, 19.811], [8.348, 9.17, 21.45], [6.765, 1.137, 18.05], [-0.4, 6.776, 23.458], [4.847, 1.198, 21.646], [6.599, 1.527, 23.456], [3.441, 0.496, 15.469], [9.789, 6.621, 17.829], [1.614, 4.166, 17.418], [8.348, 2.673, 23.032], [3.1, 3.967, 23.406], [1.263, 6.654, 18.665], [1.351, 7.921, 23.036], [1.349, 1.199, 21.646], [-0.402, 1.527, 23.459], [3.1, 6.774, 23.457], [-0.003, 2.91, 19.199], [0.075, 0.362, 14.584], [3.19, 4.966, 19.926], [-0.401, 10.586, 21.934], [3.099, 5.335, 21.93], [7.977, 8.908, 19.125], [2.459, 6.032, 15.376], [4.496, 3.22, 19.474], [3.398, 4.79, 16.511], [6.36, 7.866, 19.681], [1.365, 9.27, 17.435], [5.546, 8.452, 15.169], [4.85, 7.922, 23.032], [1.349, 2.672, 23.034], [-0.402, 9.218, 23.41], [5.888, 6.407, 18.306], [2.978, 9.993, 19.729], [6.863, 5.207, 19.648], [8.349, 1.196, 21.644], [1.33, 8.678, 19.272], [4.847, 9.17, 21.447], [4.8, 9.179, 19.215], [7.801, 7.262, 17.719], [4.85, 6.447, 21.642], [8.44, 2.371, 17.71], [6.596, 9.218, 23.406], [6.539, 2.654, 19.474], [6.599, 3.969, 23.408], [8.156, 10.161, 17.563], [-0.404, 3.969, 23.405], [-0.402, 5.337, 21.931], [8.349, 7.922, 23.035], [8.35, 6.449, 21.644], [0.178, 10.605, 19.688], [8.314, 3.8, 19.303], [4.028, 9.526, 13.691], [1.228, 8.015, 12.036], [7.135, 6.071, 14.407], [1.274, 7.202, 14.944], [1.116, 1.482, 19.148], [2.57, 2.417, 19.507], [5.178, 5.976, 16.285], [4.561, 1.702, 16.122], [4.668, 1.822, 17.896], [0.334, 3.22, 15.071], [5.626, 6.78, 14.832], [-0.043, 7.055, 16.054], [5.604, 9.869, 17.573], [8.482, 0.361, 12.673], [2.069, 8.784, 14.797], [10.103, 2.378, 12.424], [5.589, 7.151, 11.289], [0.296, 9.442, 12.376], [6.266, 1.342, 15.892], [7.188, 9.771, 15.474], [8.849, 8.984, 14.392], [1.019, 1.427, 17.321], [0.014, 3.693, 13.443]]}, "run_times": ["melt and quench of 2 cells with the learned potential PET-MAD, 64 runs (167 atoms): 2,322 to 6,673 s each on 4 vCPUs (AMD EPYC, Intel Xeon).", "r²SCAN relaxation, 127 runs (167 atoms): 107 to 737 s each on 16 vCPUs (AMD EPYC, Intel Xeon).", "HSE06 single point, 4 runs (167 atoms): 471 to 529 s each on 16 vCPUs (AMD EPYC)."]}